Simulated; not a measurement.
{"formula": "Cd(CH4N2S)2(SCN)2", "space_group": "P-1", "property": "electric field gradients and quadrupole couplings", "method": {"name": "r²SCAN+rVV10", "program": "dft", "known_error": "In our tests on 74 crystals, 83 quadrupole couplings of various elements lay typically 10% from the measured ones, and within 25% four times in five, though small ones can be far off."}, "notes": ["The gradients are for atoms at rest. Vzz is the tensor's principal value of largest size. A coupling is the size of eQVzz/h, for the isotope's tabulated quadrupole moment Q (Stone, IAEA, INDC(NDS)-0833, 2021). A site's number counts its element's sites in the structure's order.", "Our tests had no ²H, and no ¹⁴N in a molecule. Where water or a CH₃, NH₃ or NH₄ group turns, a measured coupling is an average, and can be far smaller.", "The remaining notes are on the crystal's structure and ground state.", "The gap in r²SCAN+rVV10 is typically 20 to 30% too narrow, by our tests."], "structure": {"cell": {"a": 3.998, "b": 7.496, "c": 10.043, "alpha": 84.97, "beta": 80.49, "gamma": 77.17}, "sites": [["Cd", "1a", 0, 0, 0], ["C", "2i", 0.1022, 0.8257, 0.3099], ["C", "2i", 0.2326, 0.3107, 0.1927], ["N", "2i", 0.0348, 0.0872, 0.7773], ["N", "2i", 0.0279, 0.5462, 0.7868], ["N", "2i", 0.364, 0.216, 0.2959], ["H", "2i", 0.1279, 0.5029, 0.6929], ["H", "2i", 0.1229, 0.4707, 0.8665], ["H", "2i", 0.2489, 0.2432, 0.3921], ["H", "2i", 0.4409, 0.8965, 0.72], ["S", "2i", 0.2825, 0.7063, 0.431], ["S", "2i", 0.3946, 0.2527, 0.0272]], "relaxed_in": "r²SCAN+rVV10", "starting_structure": "a measured one from the Crystallography Open Database"}, "values": {"sites": {"Cd": {"Vzz_1e21_V_per_m2": -7.41, "asymmetry": 0.52}, "C1": {"Vzz_1e21_V_per_m2": -3.54, "asymmetry": 0.15}, "C2": {"Vzz_1e21_V_per_m2": 2.91, "asymmetry": 0.06}, "N1": {"Vzz_1e21_V_per_m2": -2.53, "asymmetry": 0.28, "Vzz_axis": "towards a neighbouring C", "isotope": "14N", "quadrupole_coupling_size_MHz": 1.25, "highest_NQR_line_MHz": 1.03}, "N2": {"Vzz_1e21_V_per_m2": -7.27, "asymmetry": 0.34, "Vzz_axis": "at 89° to the line to its nearest atom, an H", "isotope": "14N", "quadrupole_coupling_size_MHz": 3.59, "highest_NQR_line_MHz": 3.0}, "N3": {"Vzz_1e21_V_per_m2": -6.88, "asymmetry": 0.4, "Vzz_axis": "at 87° to the line to its nearest atom, an H", "isotope": "14N", "quadrupole_coupling_size_MHz": 3.4, "highest_NQR_line_MHz": 2.89}, "H1": {"Vzz_1e21_V_per_m2": 3.5, "asymmetry": 0.17, "isotope": "2H", "quadrupole_coupling_size_MHz": 0.242, "highest_NQR_line_MHz": 0.192}, "H2": {"Vzz_1e21_V_per_m2": 3.34, "asymmetry": 0.19, "isotope": "2H", "quadrupole_coupling_size_MHz": 0.231, "highest_NQR_line_MHz": 0.184}, "H3": {"Vzz_1e21_V_per_m2": 3.36, "asymmetry": 0.18, "isotope": "2H", "quadrupole_coupling_size_MHz": 0.233, "highest_NQR_line_MHz": 0.185}, "H4": {"Vzz_1e21_V_per_m2": 3.18, "asymmetry": 0.19, "isotope": "2H", "quadrupole_coupling_size_MHz": 0.219, "highest_NQR_line_MHz": 0.175}, "S1": {"Vzz_1e21_V_per_m2": 20.5, "asymmetry": 0.08, "isotope": "33S", "quadrupole_coupling_size_MHz": 34.3, "highest_NQR_line_MHz": 17.2}, "S2": {"Vzz_1e21_V_per_m2": 20.8, "asymmetry": 0.3, "isotope": "33S", "quadrupole_coupling_size_MHz": 34.9, "highest_NQR_line_MHz": 17.7}}}, "ground_state": {"method": "r²SCAN+rVV10", "program": "dft", "energy_above_hull_meV_per_atom": 86, "magnetic_order": "none"}, "notes_on_the_results": {"notes": ["By Löwdin's projections, N1's p orbital along the axis of Vzz holds 1.44 electrons, and the two across it 1.29 each on average; N2's p orbital along the axis of Vzz holds 1.62 electrons, and the two across it 1.29 each on average; N3's p orbital along the axis of Vzz holds 1.61 electrons, and the two across it 1.29 each on average. These counts move charge from anions to cations, so they compare only between sites with like neighbours, and to about 0.03 electron. In our tests such counts followed large changes of a gradient, but not always those of about 10%."]}, "run_times": {"this_property": ["r²SCAN+rVV10 single point with electric field gradients (23 atoms, 140 k-points): 15 s on 16 vCPUs (AMD EPYC).", "r²SCAN+rVV10 single point (23 atoms, 140 k-points): 19 s on 16 vCPUs (AMD EPYC).", "Together these used 9.1 vCPU-minutes."]}}